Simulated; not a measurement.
{"formula": "Ti4Cu2O", "space_group": "Fd-3m", "property": "surface energy and work function", "of": {"face": "(1 0 0)", "termination": "half a plane of Ti2O2, with 2 Cu at 0.47 Å beneath it as cut"}, "method": {"name": "r²SCAN on a slab", "program": "dft", "known_error": "In our r²SCAN tests on four faces of Fe and Ni, work functions were 0.25 to 1.0 eV too low, and Fe's mean surface energy matched measurement; other magnets' are untested."}, "notes": ["Those differ slightly, which adds to the error of any difference between the runs, and can by itself fail a check.", "The slab was started in the crystal's magnetic order, and no other was tried at the face.", "The surface stress is rough: in our test on one face of a metal, it went from 0.8 to 1.9 N/m with the mesh and the thickness.", "The moments are sizes, for each element's outermost atoms, however deep those lie. Each is within a sphere whose radius is about 0.4 of its atom's shortest bond, so a change in that bond at the face changes the value by that alone.", "The cut leaves half of one plane on each side, and a face that ends in a whole plane can have very different values.", "The cut breaks 27.7 Ti–Cu (2.47 to 2.98 Å), 27.7 Ti–Ti (2.95 to 3.04 Å) and 9.2 Ti–O (2.12 Å) bonds per nm², for the two new faces together.", "The slab is bare and stoichiometric. A learned potential (PET-OMat) chose its cut and starting positions, from which r²SCAN relaxed it. A reconstruction may have been missed, and no other thickness was tried.", "The remaining notes are on the crystal's structure and ground state.", "r²SCAN can give a metal moments that are too large, or that the real one lacks, and can choose the wrong order."], "caution": "Some of these results are doubtful; see the notes after them.", "values": {"surface_energy_J_per_m2": 2.2, "work_function_eV": 3.65, "tensile_surface_stress_averaged_over_directions_N_per_m": 2.1, "outer_atoms_move_out_from_slab_middle_A": {"Ti": -0.12, "O": -0.31}, "moment_within_spheres_of_topmost_atoms_μB": {"Ti": 1.13}, "their_moment_within_spheres_in_the_crystal_μB": {"Ti": 0.16}}, "structure": {"origin_choice": 2, "cell": {"a": 11.39}, "sites": [["Ti", "16c", 0, 0, 0], ["Ti", "48f", 0.4417, 0.125, 0.125], ["Cu", "32e", 0.2089, 0.2089, 0.2089], ["O", "16d", 0.5, 0.5, 0.5]], "relaxed_in": "r²SCAN", "starting_structure": "a measured one from the Crystallography Open Database", "slab": {"atoms": 56, "thickness_A": 11.4, "surface_cell": {"a": 8.05, "b": 8.05, "gamma": 90.0}}}, "ground_state": {"method": "r²SCAN", "program": "dft", "energy_above_hull_meV_per_atom": 0, "magnetic_order": "ferromagnetic", "kind_of_order_is_decided_in_this_method": false}, "notes_on_the_results": {"notes": ["The final run, on a finer mesh than the relaxation's, leaves forces of up to 0.15 eV/Å, so the moves are rough.", "Another cut of this face, which the learned potential puts about as low or lower, wasn't calculated to the end or failed a check.", "The remaining notes are on the crystal's structure and ground state.", "The magnetic order is undecided, since the lowest states are too close to rank with confidence."]}, "run_times": {"this_property": ["The learned potential PET-OMat, first guess at the structure, which DFT may not use (28 atoms): 8 s on 4 vCPUs (Intel Xeon).", "The learned potential PET-OMat, screening and relaxations of candidate slabs, 3 runs (at most 96 atoms): from 51 s (1 face) to 1.9 min (4 faces) on 16 vCPUs (AMD EPYC), summing to 3.7 min.", "r²SCAN relaxation in a fixed cell, 2 runs (56 atoms, 25 k-points, spin-polarised, cell with vacuum): 2.7 min (5 steps) and 6.1 min (6 steps) on 16 vCPUs (AMD EPYC).", "r²SCAN single point (56 atoms, 49 k-points, spin-polarised, cell with vacuum): 10 min on 16 vCPUs (AMD EPYC).", "r²SCAN single point (28 atoms, 490 k-points, spin-polarised): 6 s on one H100 GPU.", "r²SCAN single point, 5 runs (spin-polarised): from 3.0 min (28 atoms, 588 k-points) to 7.7 min (56 atoms, 49 k-points, cell with vacuum) on 16 vCPUs (AMD EPYC), summing to 22 min.", "r²SCAN single point (84 atoms, 35 k-points, spin-polarised, cell with vacuum): 11 min on 32 vCPUs (AMD EPYC).", "r²SCAN relaxation in a fixed cell, with its SCF unconverged, 2 runs (spin-polarised, cell with vacuum): 38 min (56 atoms, 25 k-points) and 2.8 h (84 atoms, 20 k-points, 3 steps) on 16 vCPUs (AMD EPYC).", "r²SCAN relaxation in a fixed cell (56 atoms, 25 k-points, spin-polarised, cell with vacuum, 7 steps): 2.9 h on 32 vCPUs (AMD EPYC).", "r²SCAN relaxation in a fixed cell (84 atoms, 20 k-points, spin-polarised, cell with vacuum, 6 steps): 34 min on one H100 GPU.", "r²SCAN relaxation in a fixed cell (84 atoms, 20 k-points, spin-polarised, cell with vacuum, 8 steps): 4.1 h on 16 vCPUs (AMD EPYC).", "Together these used 232 vCPU-hours and 34 min of an H100.", "These runs were for 5 cuts of its faces together."]}}